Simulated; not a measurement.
{"formula": "Sr3Si2As4", "space_group": "C2/c", "property": "band gap", "method": {"name": "HSE06, without phonons or spin–orbit coupling, but for the values that name the coupling", "program": "dft", "known_error": "In our tests on 150 semiconductors to which it gave 1 to 4 eV, HSE06 missed the measured gap by 0.3 eV on average, and was up to about 1 eV too narrow in ionic ones."}, "values": {"band_gap_eV": 1.49, "gap_type": "direct", "valence_top_at": "Γ", "conduction_bottom_at": "Γ", "least_direct_gap_eV": 1.49, "band_gap_with_spin_orbit_eV": 1.47}, "structure": {"cell": {"a": 9.197, "b": 16.824, "c": 7.373, "beta": 122.49}, "sites": [["Sr", "4e", 0, 0.0582, 0.25], ["Sr", "4e", 0, 0.5655, 0.25], ["Sr", "4e", 0, 0.8136, 0.25], ["Si", "8f", 0.1514, 0.3209, 0.3441], ["As", "8f", 0.245, 0.4334, 0.2523], ["As", "8f", 0.2467, 0.1968, 0.2816]], "relaxed_in": "r²SCAN+rVV10", "starting_structure": "a measured one from the Crystallography Open Database"}, "ground_state": {"method": "r²SCAN+rVV10", "program": "dft", "energy_above_hull_meV_per_atom": 0, "band_gap_eV": 1.17, "magnetic_order": "none"}, "notes_on_the_results": {"notes": ["The gap with spin–orbit coupling is HSE06's, less the 0.02 eV that the coupling takes from the gap in r²SCAN on this structure."]}, "run_times": {"this_property": ["HSE06 single point with band energies (18 atoms, 36 k-points, bands at 6 k-points): 47 s on 32 vCPUs (AMD EPYC).", "r²SCAN single point (18 atoms, 3×3×3 k-mesh): 10 s on 4 vCPUs (AMD EPYC).", "r²SCAN single point (18 atoms, 90 k-points): 10 s on 16 vCPUs (AMD EPYC).", "r²SCAN single point with band energies (18 atoms, 3×3×3 k-mesh, bands at 66 k-points): 15 s on 16 vCPUs (AMD EPYC).", "r²SCAN single point with band energies (18 atoms, 3×3×3 k-mesh, bands at 5 k-points): 11 s on 4 vCPUs (AMD EPYC).", "r²SCAN+SOC single point with band energies (18 atoms, 3×3×3 k-mesh, with a search for the band edges over many further k-points): 17 s on 16 vCPUs (AMD EPYC).", "Together these used 38 vCPU-minutes.", "Of these, the runs added for a study of the band edges with spin–orbit coupling (methods run: r²SCAN, r²SCAN+SOC) used 13 vCPU-minutes.", "A calculation may also rest on runs that weren't added for it."]}}